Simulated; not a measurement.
{"formula": "Fe5Rh", "space_group": "P4/mmm", "property": "optical response and colour of a metal", "method": {"name": "r²SCAN", "program": "dft", "known_error": "In our tests on 21 metals, its reflectance near 633 nm missed the measured one by 4 percentage points in the median, but by 19 to 28 in copper, TiN and AuAl₂, and in an earlier test by 38 in VN."}, "notes": ["The spectrum is that of independent particles, without local fields or spin–orbit coupling. The free electrons' damping isn't calculated, but taken as 0.1 eV. The transitions between bands are smeared by 0.1 eV, and their lifetimes, which would smooth peaks and dips, are left out.", "A reflectance is a flat surface's at normal incidence, and the colour is that of its mirror reflection in daylight. They and ε are means over polarisations. The film is free-standing and has that mean ε, and the sunlight is AM1.5G. The sphere is far smaller than the wavelength, and a value for a range is a mean over photon energy. The dip is the lowest clear local minimum from 390 to 750 nm, and its place is only rough.", "These are the figures of the magnetic order that is given, and can change much with that order. The plasma energy and colour can be far off if the moments are false.", "The lowest plasmon is taken as the first energy at which ε₁ rises through zero with an ε₂ under 2, or under 5 if that zero is sharp. The strongest peak of energy loss can lie far higher. Over 8 eV ε₁ often grazes zero, so the plasmon can be many eV wide, and another zero could have counted. Its energy hasn't been tested against measurement.", "The remaining notes are on the crystal's structure and ground state.", "r²SCAN can give a metal moments that are too large, or that the real one lacks, and can choose the wrong order."], "caution": "The crystal's structure or ground state is in some doubt; see the notes after the results.", "structure": {"cell": {"a": 2.906, "c": 8.733}, "sites": [["Fe", "1a", 0, 0, 0], ["Fe", "2g", 0, 0, 0.3241], ["Fe", "2h", 0.5, 0.5, 0.1608], ["Rh", "1d", 0.5, 0.5, 0.5]], "relaxed_in": "r²SCAN", "starting_structure": "a calculated one from the Alexandria database"}, "values": {"unscreened_plasma_energy_of_free_electrons_eV": 5.48, "least_unscreened_plasma_energy_over_polarisations_eV": 5.23, "polarisation_of_plasmon_and_onset": "none, as they are those of the mean ε", "lowest_plasmon_eV": 8.92, "interband_onset_eV": null, "reflectance_percent": {"450 nm": 54, "550 nm": 56, "633 nm": 54, "650 nm": 54}, "permittivity_at_633_nm": {"ε1": 1.8, "ε2": 23}, "dip_in_reflectance": {"wavelength_nm": 470, "reflectance_percent": 53}, "interband_ε2": {"0.5 eV": 54, "0.75 eV": 42, "1 eV": 27, "1.25 eV": 23, "1.5 eV": 22, "2 eV": 22, "3 eV": 18, "5 eV": 6.6}, "colour_CIELAB": {"L*": 79, "a*": 0, "b*": 1, "C*": 1}, "sunlight_absorbed_by_an_opaque_piece_percent": 39, "daylight_through_a_10_nm_film_percent": 20, "width_of_hyperbolic_range_eV": 0.0, "absorption_of_a_small_sphere_in_water_um2_per_um3": {"400 to 700 nm": 12, "700 to 1350 nm": 5.6}, "mean_interband_ε2_from_800_to_2500_nm": 32}, "ground_state": {"method": "r²SCAN", "program": "dft", "energy_above_hull_meV_per_atom": 0, "magnetic_order": "ferromagnetic"}, "notes_on_the_results": {"notes": ["The free electrons' plasma energy is 5.48 eV (5.6 across c and 5.2 along c). The mean ε₁ first rises through zero at 1.59 eV, but with an ε₂ of 23 that is too damped to count as a plasmon. The lowest zero that is sharp, or has little loss, is the plasmon at 8.92 eV.", "The mean ε₂ of the transitions between bands is already over 1 at 0.3 eV, the lowest energy that is looked at, so no onset is given. A clear window, in which it stays under 1 just above the plasmon, is looked for only where the plasmon lies under 5 eV.", "At 633 nm, depending on the polarisation, it reflects 55% across c and 53% along c, a contrast of 2 points.", "The absorption of a small sphere of it in water has no strong, clear peak between 0.5 and 5 eV, but rises to 77 μm² per μm³ by 5 eV. The sphere's plasmon needs ε₁ near −3.5 and a small ε₂.", "From 2.50 eV to 3.19 eV, ε₁ is negative for one polarisation and positive for another, and that is the widest of several such stretches. But to count as hyperbolic it has to be larger in size than ε₂ in both, and no such range is 0.05 eV wide. Within that stretch it comes nearest at 2.78 eV, where ε is −1.2 + 21i across c and 1.1 + 18i along c.", "The remaining notes are on the crystal's structure and ground state.", "The ground state leaves out spin–orbit coupling, which is strong on Rh, and can change or remove the moments, and with them the order and any gap."]}, "run_times": {"this_property": ["r²SCAN single point with independent-particle optics (6 atoms, 1,152 k-points, 113 bands, k·p interpolation between the k-points, spin-polarised): 2.8 min on 4 vCPUs (AMD EPYC)."]}}